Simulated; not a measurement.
{"guest": "N", "face": "MnP-type RhSi(011)", "about": "N on the face and between the atoms under it. That bears on whether it gathers at the face of a growing film of RhSi, or is buried in it. The face was cut from the crystal with a = 5.57, b = 3.11, c = 6.39 Å, with Si outermost.", "coverage": "4 N atoms in the cell, or 5.1 on each nm². One goes under the face while the others stay on their sites.", "method": "Plane-wave PAW DFT in VASP 6.6.1, with its usual datasets at 450 eV. rev-vdW-DF2 made the structures, from the proposals of the learned potential PET-MAD. RPBE, BEEF-vdW and r²SCAN+rVV10 are single points on those, with all lengths scaled to each one's own lattice. The face is an ideal one, in a small cell with no other defect, and energies are electronic unless they say otherwise. The slab is Rh32Si32, 9.8 Å thick with its lowest 20 atoms held, in a cell of 0.79 nm² by 23.6 Å. Its k-mesh is 3×3 for structures and 4×4 shifted for energies, which are extrapolated from a Gaussian smearing of 0.2 eV, and have a dipole correction. The slab's runs have no spin, and each state was tested for a magnet from one start in rev-vdW-DF2. Against rev-vdW-DF2's, lengths are +0.8% in RPBE, +0.5% in BEEF-vdW, -0.5% in r²SCAN+rVV10. A depth is measured from the surface that a ball of radius 4 Å traces as it rolls over the film's nuclei. An atom is on the face where that is negative, shallow down to 2.15 Å, and deep from there to 4.3 Å.", "search": "PET-MAD relaxed 64 layers on the lone atom's sites, and DFT 3 of them. The layer is the lowest whose atoms all stay apart and on the face. It was then lowered by 1 move of a single atom to a better site on the face. The atom that goes under is PET-MAD's most weakly bound, among those whose removal moves no other by over 0.9 Å, if there are any. PET-MAD relaxed 480 starts of that atom, on the face and under it, and found 80 minima that leave the other atoms on their sites. DFT relaxed the lowest few of each zone, and also started in up to three shallow holes where PET-MAD has no minimum. A zone's state is the lowest that ended there. Any structure in which whole planes of the film had slid was set aside, even if lower, since these values are for the unfaulted film. PET-MAD then tried 96 bands between near minima, and 48 pushes of the atom. A top is the highest saddle that DFT converged on the lowest route that was found between two states, and was followed down on both sides. A route may begin at any site on the face whose depth is less than −0.8 Å, since moves along the face are taken to be easier. A lower state or route may exist, and a hop this near the face needn't have the bulk's barrier. Last, as a test, each buried state with a film atom over 0.6 Å off its clean site was shaken at random, by about 0.08 Å an atom, and relaxed again. One such shake can miss an unstable state.", "known_errors": ["Our check against measurements, mostly quoted ones, had only lone atoms in pure metals, with no halogen and only two on a lattice site. It added the interstitials' zero-point energies. For the deepest H's energy against the enthalpy of solution in the bulk, in 14 cases (H), rev-vdW-DF2 was off by a mean 0.11 eV (24% of their mean size), and by 21% in the changes between them, which met our mark. The first figure is 42% in RPBE, 52% in BEEF-vdW and 23% in r²SCAN+rVV10. For the face's state against the deepest, beside the enthalpy of segregation, in 15 cases (C, S, Si and H), rev-vdW-DF2 was off by a mean 0.29 eV (23% of their mean size), and by 56% in the changes between them, which missed our mark. The first figure is 25% in RPBE, 25% in BEEF-vdW and 30% in r²SCAN+rVV10. Those on a lattice site were off by 0.70 eV (50%) and 0.75 eV (79%), against measurements that we had marked beforehand as weak.", "For the barriers against measured ones, most of which are of diffusion in the bulk and were set beside the inner hop's, in 15 cases (C, H, N and O), rev-vdW-DF2 was off by a mean 0.24 eV (18% of their mean size), and by 34% in the changes between them, which missed our mark. The first figure is 17% in RPBE, 19% in BEEF-vdW and 19% in r²SCAN+rVV10.", "In random samples, the differences between a case's states and tops moved by a mean 0.01 eV (1% of their mean size) and at most 0.10 eV, in 174 cases, with two more k-points each way in rev-vdW-DF2. Lone atoms' formation energies then moved by a mean 0.01 eV (1% of their mean size) and at most 0.14 eV, in 171 cases. The Bader charges' grid wasn't tested.", "Our DFT code, a second code with its own datasets, differed on the energies between states and tops by a mean 0.02 eV (1% of their mean size) and at most 0.14 eV, in 122 cases, and in r²SCAN+rVV10 by a mean 0.02 eV (1% of their mean size) and at most 0.15 eV, in 122 cases. It didn't repeat the formation energies.", "On lattice sites, a larger slab moved those differences in rev-vdW-DF2 by a mean 0.11 eV (13% of their mean size) and at most 0.53 eV, in 18 cases, and the formation energies by a mean 0.09 eV (5% of their mean size) and at most 0.59 eV, in 20 cases.", "Between the atoms, a larger slab moved those differences in rev-vdW-DF2 by a mean 0.08 eV (4% of their mean size) and at most 0.37 eV, in 9 cases, and the formation energies by a mean 0.05 eV (4% of their mean size) and at most 0.20 eV, in 9 cases.", "With three times the starts, on the same potential, 1 of 119 states and 1 of 15 tops were new or over 0.05 eV lower."], "states": {"on the face": {"mean_formation_energy_eV": {"from": "NH3 less 3/2 H2, in the gas", "rev-vdW-DF2": 1.5, "RPBE": 1.86, "BEEF-vdW": 1.6, "r²SCAN+rVV10": 1.63, "range": "0.36 eV, 22% of their mean size", "signs": "agree"}, "in_rev-vdW-DF2": {"depth_Å": -0.89, "height_over_the_clean_face's_outermost_atoms_Å": 0.96, "nearest_neighbours_Å": {"Si": [1.74, 1.77], "Rh": [2.19]}, "nearest_other_guest_Å": 2.91, "bader_charge_e": -1.68, "largest_move_of_a_film_atom_Å": 1.01, "strain_energy_of_the_film_without_its_guests_on_the_structures_mesh_eV": 3.8, "wavenumbers_cm-1": "196 419 737", "it_and_its_neighbours_Å": "N 0.00 0.00 0.96; Si 1.32 -0.88 0.23; Si -1.41 1.03 0.66; Rh 0.51 1.22 -0.79; N -2.89 -4.19 1.26; N 3.22 -3.15 0.75; N -2.91 0.22 0.92"}}, "shallow": {"in_rev-vdW-DF2": {"depth_Å": 1.2, "height_over_the_clean_face's_outermost_atoms_Å": -1.74, "nearest_neighbours_Å": {"Si": [1.79, 1.79], "Rh": [2.05, 2.1]}, "nearest_other_guest_Å": 2.79, "bader_charge_e": -1.67, "largest_move_of_a_film_atom_Å": 1.09, "strain_energy_of_the_film_without_its_guests_on_the_structures_mesh_eV": 4.42, "wavenumbers_cm-1": "368 572 727"}}, "deep": {"in_rev-vdW-DF2": {"depth_Å": 2.16, "height_over_the_clean_face's_outermost_atoms_Å": -2.54, "nearest_neighbours_Å": {"Si": [1.77, 1.82, 1.98], "Rh": [2.2]}, "nearest_other_guest_Å": 3.6, "bader_charge_e": -1.88, "largest_move_of_a_film_atom_Å": 1.42, "strain_energy_of_the_film_without_its_guests_on_the_structures_mesh_eV": 5.28, "wavenumbers_cm-1": "326 482 696", "it_and_its_neighbours_Å": "N 0.00 0.00 -2.54; Si 0.87 1.48 -2.09; Si -0.09 -1.33 -1.30; Si -0.87 -0.71 -4.17; Rh 1.46 -1.18 -3.68; N 3.56 -0.47 1.29; N 0.62 0.48 0.98; N 3.67 4.05 1.18"}}}, "barriers": {"rates": "By transition-state theory for one atom, at kT/h over the highest in free energy of the top and the two states, with no tunnelling or count of equivalent paths. Only that atom vibrates, harmonically and as in rev-vdW-DF2, with modes under 50 cm⁻¹ raised to that. At a top it has the two modes across its own motion.", "°C": [200, 300, 400], "from the face to the shallow state": {"route": "PET-MAD's route has 4 saddles, of which DFT tried the highest 3. DFT tried the tops of 3 routes.", "inward": {"rev-vdW-DF2_zero_point_change_to_the_top_eV": -0.03, "rev-vdW-DF2_prefactor_at_300_°C_per_s": "5.7e+12"}, "outward": {"barrier_eV": {"rev-vdW-DF2": 1.15, "RPBE": 0.98, "BEEF-vdW": 1.04, "r²SCAN+rVV10": 1.16, "range": "0.18 eV, 17% of their mean size"}, "rev-vdW-DF2_zero_point_change_to_the_top_eV": -0.05, "rev-vdW-DF2_prefactor_at_300_°C_per_s": "1.0e+13", "log10_rate_constant_per_s": {"rev-vdW-DF2": [1.3, 3.4, 4.8], "RPBE": [3.0, 4.8, 6.1], "BEEF-vdW": [2.4, 4.3, 5.6], "r²SCAN+rVV10": [1.1, 3.2, 4.7], "range": [1.9, 1.6, 1.4]}}, "top_in_rev-vdW-DF2": {"depth_Å": 0.65, "height_over_the_clean_face's_outermost_atoms_Å": -0.92, "nearest_neighbours_Å": {"Si": [1.81], "Rh": [1.98, 2.01]}, "nearest_other_guest_Å": 2.9, "bader_charge_e": -1.22, "largest_move_of_a_film_atom_Å": 2.14, "strain_energy_of_the_film_without_its_guests_on_the_structures_mesh_eV": 5.31, "wavenumbers_cm-1": "403 480"}, "minima_on_its_two_sides_in_rev-vdW-DF2": {"outer": {"is": "on the face", "depth_Å": -0.38, "eV_against_the_top_on_the_structures_mesh": -0.35}, "inner": {"is": "with a further guest on another site", "depth_Å": 1.0, "eV_against_the_top_on_the_structures_mesh": -0.89}}}, "from the shallow state to the deep state": "Unknown, which doesn't show that it's high. The search with the potential found no route."}, "doubts": ["Some of these results are doubtful; see the notes after them."], "notes_on_the_results": {"doubts": ["The state on the face isn't the lowest that was found. A structure with a further guest on another site lies 0.70 eV lower, in rev-vdW-DF2 on the structures' mesh, and such structures weren't sought for themselves."]}, "run_times": ["rev-vdW-DF2 single points on a crystal at several volumes in VASP (8 atoms): 872 s on 16 vCPUs (AMD EPYC).", "RPBE single points on a crystal at several volumes in VASP (8 atoms): 295 s on 16 vCPUs (AMD EPYC).", "BEEF-vdW single points on a crystal at several volumes in VASP (8 atoms): 846 s on 16 vCPUs (AMD EPYC).", "r²SCAN+rVV10 single points on a crystal at several volumes in VASP (8 atoms): 819 s on 16 vCPUs (AMD EPYC).", "a search with the learned potential PET-MAD, 10 runs (64 to 68 atoms): 18 to 4,070 s each on 16 vCPUs (AMD EPYC, Intel Xeon).", "rev-vdW-DF2 relaxation of a slab in VASP, with the learned potential PET-MAD choosing the steps, 26 runs (64 to 68 atoms): 584 to 6,800 s each on 16 vCPUs (AMD EPYC, Intel Xeon).", "rev-vdW-DF2 single point on a slab in VASP, with Bader's charges by critic2, 8 runs (64 to 68 atoms): 643 to 953 s each on 16 vCPUs (AMD EPYC).", "RPBE, BEEF-vdW and r²SCAN+rVV10 single points on a slab in VASP, 5 runs (64 to 68 atoms): 2,163 to 5,375 s each on 16 vCPUs (AMD EPYC).", "rev-vdW-DF2 test for spin in VASP (64 atoms): 1,634 s on 16 vCPUs (AMD EPYC).", "rev-vdW-DF2 test for spin, force constants of a guest, and single point without it in VASP, 4 runs (68 atoms): 3,951 to 8,661 s each on 16 vCPUs (AMD EPYC, Intel Xeon).", "rev-vdW-DF2 search for a saddle in VASP, with the learned potential PET-MAD choosing the steps, 5 runs (68 atoms): 1,005 to 1,957 s each on 16 vCPUs (AMD EPYC, Intel Xeon).", "rev-vdW-DF2 band between two minima in VASP, with the learned potential PET-MAD choosing the steps (68 atoms): 2,007 s on 32 vCPUs (Intel Xeon).", "rev-vdW-DF2 relaxations from a saddle's two sides in VASP, with the learned potential PET-MAD choosing the steps (68 atoms): 4,535 s on 16 vCPUs (Intel Xeon).", "rev-vdW-DF2 relaxation of a molecule, and its single points in four functionals, in VASP, 2 runs (2 to 4 atoms): 132 to 197 s each on 16 vCPUs (AMD EPYC, Intel Xeon)."]}